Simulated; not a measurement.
{"formula": "TaRh9Sn2", "space_group": "P4/mmm", "property": "electric field gradients and quadrupole couplings", "method": {"name": "r²SCAN", "program": "dft", "known_error": "In our tests on 74 crystals, 83 quadrupole couplings of various elements lay typically 10% from the measured ones, and within 25% four times in five, though small ones can be far off."}, "notes": ["The gradients are for atoms at rest. Vzz is the tensor's principal value of largest size. A coupling is the size of eQVzz/h, for the isotope's tabulated quadrupole moment Q (Stone, IAEA, INDC(NDS)-0833, 2021). A site's number counts its element's sites in the structure's order.", "Spin–orbit coupling is left out, which can move the gradients at and beside Ta and Sn. In our tests it moved some heavy elements' by next to nothing, and Bi's in Bi₂Se₃ by over half."], "caution": "Some of these results are doubtful; see the notes after them.", "values": {"sites": {"Ta": {"Vzz_1e21_V_per_m2": -1.24, "asymmetry": 0.0, "Vzz_axis": "along c", "isotope": "181Ta", "quadrupole_coupling_size_MHz": 95.2, "highest_NQR_line_MHz": 20.4}, "Rh1": {"Vzz_1e21_V_per_m2": -5.58, "asymmetry": 0.0}, "Rh2": {"Vzz_1e21_V_per_m2": -2.23, "asymmetry": 0.16}, "Rh3": {"Vzz_1e21_V_per_m2": -2.63, "asymmetry": 0.0}, "Rh4": {"Vzz_1e21_V_per_m2": -3.78, "asymmetry": 0.08}, "Sn": {"Vzz_1e21_V_per_m2": 1.33, "asymmetry": 0.0}}}, "structure": {"cell": {"a": 3.905, "c": 11.715}, "sites": [["Ta", "1a", 0, 0, 0], ["Rh", "1c", 0.5, 0.5, 0], ["Rh", "2e", 0, 0.5, 0.5], ["Rh", "2h", 0.5, 0.5, 0.3298], ["Rh", "4i", 0, 0.5, 0.1602], ["Sn", "2g", 0, 0, 0.3339]], "relaxed_in": "r²SCAN", "starting_structure": "a guess, made by putting other elements into another crystal's structure, and relaxing or resizing it with learned potentials"}, "ground_state": {"method": "r²SCAN", "program": "dft", "energy_above_hull_meV_per_atom": 14, "magnetic_order": "none"}, "notes_on_the_results": {"notes": ["At Ta, a coarser mesh of k-points changes the gradient by 25%.", "By Löwdin's projections, Ta's d orbitals hold 3.81 electrons, and dxy + dx²−y² − (dxz + dyz)/2 − dz² is −0.02, with z along the axis of Vzz. These counts move charge from anions to cations, so they compare only between sites with like neighbours, and to about 0.03 electron. A positive imbalance makes Vzz more positive, but uneven p orbitals, which aren't counted, often outweigh it.", "At Rh1, Rh2, Rh3, Rh4 and Sn, a coarser mesh of k-points may change the gradient by up to a quarter, or by 0.04 × 10²¹ V/m² where it is small."]}, "run_times": {"this_property": ["r²SCAN single point with electric field gradients (12 atoms, 1,024 k-points): 14 s on 16 vCPUs (AMD EPYC).", "r²SCAN single point with electric field gradients (12 atoms, 486 k-points): 22 s on 4 vCPUs (AMD EPYC).", "r²SCAN single point (12 atoms, 486 k-points): 36 s on 4 vCPUs (AMD EPYC).", "Together these used 7.6 vCPU-minutes."]}}